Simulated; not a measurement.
{"material": "Pnma PtSi(101) on P6₃/mmc Ti₂GaN(10-10)", "family": "joints between two conductors", "design": {"substrate": "Ti2GaN", "film": "PtSi", "fit": 1}, "method": "One abrupt interface between two stoichiometric slabs in vacuum, at 0 K, with the film strained to the substrate. Indices are on the axes of each space group's standard setting. Each crystal was relaxed beforehand in r²SCAN+rVV10 in VASP. The learned potential PET-MAD ranked its faces and endings, and with D3 chose the arrangement, and but for magnetic metals and some other magnets set the film's thinning and inner displacements and each slab's far face, which DFT holds as they are. r²SCAN+rVV10 in our DFT code (PAW, 480 eV, dipole correction) relaxed up to 6 Å on each side of the interface, and the same atoms of each slab alone, for up to three pairs of endings. The values are those of the pair with the highest work of separation less the cost of its two cuts, which is the potential's less what the bare slabs gain in DFT.", "check_against_measurements": {"summary": "The works were compared with published values for 30 pairs. The 6 pairs of solid elements, whose values rest on estimated surface energies, were 0.27 J/m² off (root mean square), but the 24 of a metal on a carbide, nitride or boride, mostly measured as liquid drops and then raised by 28% (the median by which the solid metals' calculated surface energies exceed their liquids' measured surface tensions), were 1.3 J/m² too high on average, and their differences hardly beat predicting none (1.15 against 1.26 J/m²). The work functions of 41 faces, nearly all of elements, were 0.31 eV off, and 0.11 eV too low on average. Works between other compounds, and the distance, are unchecked. About a fifth of the library was added after this comparison: most of its magnets, ordered alloys and semimetals, every crystal of over 24 atoms, and those with Pr, Nd or a noble gas.", "properties": {"work of separation": {"bar": "missed, with an error in a change of 1.18 J/m², against a bar of 0.45 and 1.44 for predicting no change", "least_change_taken_as_resolved": "1.45 J/m²"}, "contact potential": {"bar": "missed, with an error in a change of 0.41 eV, against a bar of 0.30 and 0.82 for predicting no change", "least_change_taken_as_resolved": "0.45 eV"}}}, "warnings": ["Nothing tests how far the two crystals would react in time, or whether this interface could be grown. Other faces, endings or oxygen contents can give very different values."], "substrate": {"formula": "Ti2GaN", "space_group": "P6_3/mmc", "lattice_lengths_A": [2.993, 2.993, 13.243], "face": "(10-10)", "cells_in_the_ending": 1, "outer_planes_before_relaxing": "Ga, Ti₂ at 0.9 Å, N₂ at 1.7 Å, Ti₂Ga at 2.6 Å", "on_the_relaxed_bare_face": "each element's outermost atom lies at a depth of 0.0 Å for Ga, 0.8 Å for Ti and 1.5 Å for N", "bare_work_function_eV": 4.02}, "film": {"formula": "PtSi", "space_group": "Pnma", "lattice_lengths_A": [5.611, 3.606, 5.932], "face": "(101)", "cells_in_the_ending": 1, "outer_planes_before_relaxing": "Pt₂Si, Si at 0.9 Å, Si at 1.7 Å, Pt₂Si at 2.5 Å", "on_the_relaxed_bare_face": "each element's outermost atom lies at a depth of 0.0 Å for Si and 0.3 Å for Pt", "note": "The lattice lengths are the unstrained crystal's, and the bare levels the strained film's.", "bare_work_function_eV": 5.1}, "fit": "4 cells of PtSi(101) on 3 of Ti₂GaN(10-10), with [11-1] along [1-210], in 118.9 Å² and 216 atoms; the film is strained by +1.0% and +0.0% in the plane and −0.4% along its normal", "values": {"work_of_separation_J_per_m2": 2.07, "shortest_distance_across_A": 2.55, "contact_potential_eV": 1.08}, "standard_errors": {}, "definitions": {"work_of_separation_J_per_m2": "The energy to part the interface into two relaxed slabs, with the film still strained.", "shortest_distance_across_A": "The shortest distance between an atom of the substrate and one of the film.", "contact_potential_eV": "The film's work function less the substrate's, on the bare faces that join."}, "search": ["the learned potential PET-MAD, with D3's dispersion, relaxed 32 placings, and has a work of separation of 2.23 J/m² for this one", "Ti₂GaN ends, before relaxing and in one cell of its face, in Ga, Ti₂ at 0.9 Å, N₂ at 1.7 Å, Ti₂Ga at 2.6 Å", "PtSi ends, before relaxing and in one cell of its face, in Pt₂Si, Si at 0.9 Å, Si at 1.7 Å, Pt₂Si at 2.5 Å"], "other_endings": [], "bonding": "shortest distance across 2.55 Å (Pt–Ti, the film's atom first); contacts within 1.17 times their covalent radii and 0.7 Å of both atoms' shortest: Pt–Ti 9.3 per nm² at 2.55–3.30 Å, Pt–Ga 3.4 per nm² at 2.55–2.72 Å, Si–Ga 0.8 per nm² at 2.66 Å, Si–Ti 5.9 per nm² at 2.71–3.02 Å", "structure": {"cell_A": [[-8.979, 0.0, 0.0], [-2.993, -13.243, 0.0], [0.0, 0.0, 38.4]], "symbols": "Ga Ti Ti N N Ti Ti Ga Ti Ti Ga N N Ti Ti Ga Ti Ti Ga N N Ti Ti Ga Ti Ti Ga N N Ti Ti Ga Ti Ti Ga N N Ti Ti Ga Ga Ti Ti N N Ti Ti Ga Ti Ti Ga N N Ti Ti Ga Ti Ti Ga N N Ti Ti Ga Ti Ti Ga N N Ti Ti Ga Ti Ti Ga N N Ti Ti Ga Ga Ti Ti N N Ti Ti Ga Ti Ti Ga N N Ti Ti Ga Ti Ti Ga N N Ti Ti Ga Ti Ti Ga N N Ti Ti Ga Ti Ti Ga N N Ti Ti Ga Pt Pt Si Si Si Si Pt Pt Pt Pt Si Si Si Si Pt Pt Pt Pt Si Si Si Si Pt Pt Pt Pt Si Si Si Si Pt Pt Pt Pt Si Si Si Si Pt Pt Pt Pt Si Si Si Si Pt Pt Pt Pt Si Si Si Si Pt Pt Pt Pt Si Si Si Si Pt Pt Pt Pt Si Si Si Si Pt Pt Pt Pt Si Si Si Si Pt Pt Pt Pt Si Si Si Si Pt Pt Pt Pt Si Si Si Si Pt Pt", "substrate_atoms": 120, "positions_from_the_learned_potential_A": [[-5.98, -3.31, 6.57], [-7.48, -5.44, 7.42], [-7.48, -1.19, 7.42], [-5.98, -13.23, 8.03], [-5.98, -6.64, 8.04], [-7.48, -7.73, 8.95], [-7.48, -12.14, 8.95], [-7.48, -3.31, 9.06], [-8.98, -5.48, 9.86], [-8.98, -1.14, 9.86], [-8.97, -9.93, 9.65], [-7.48, -13.21, 10.7], [-7.48, -6.66, 10.7], [-5.99, -7.79, 11.56], [-5.99, -12.08, 11.56], [-5.98, -3.31, 11.52], [-7.48, -5.46, 12.4], [-7.48, -1.16, 12.4], [-7.48, -9.93, 12.4], [-2.99, 0.0, 13.27], [-5.99, -6.62, 13.27], [-7.49, -7.77, 14.14], [-7.48, -12.1, 14.13], [-7.49, -3.31, 14.17], [-8.99, -5.47, 14.99], [-8.98, -1.16, 14.98], [-8.98, -9.93, 14.97], [-4.47, -0.05, 15.84], [-7.5, -6.59, 15.85], [-5.98, -7.71, 16.68], [-5.96, -12.11, 16.7], [-6.02, -3.31, 16.74], [-7.51, -5.46, 17.56], [-7.47, -1.16, 17.55], [-7.4, -9.93, 17.43], [-5.96, -0.07, 18.33], [-8.98, -6.57, 18.47], [-7.44, -7.62, 19.23], [-7.5, -12.23, 19.17], [-8.89, -9.98, 19.58], [-2.99, -3.31, 6.57], [-4.49, -5.44, 7.42], [-4.48, -1.19, 7.42], [-2.99, -13.23, 8.03], [-2.99, -6.64, 8.04], [-4.49, -7.73, 8.95], [-4.49, -12.14, 8.95], [-4.49, -3.31, 9.06], [-5.99, -5.48, 9.86], [-5.98, -1.14, 9.86], [-5.98, -9.93, 9.65], [-4.49, -13.21, 10.7], [-4.49, -6.66, 10.7], [-2.99, -7.79, 11.56], [-2.99, -12.08, 11.56], [-2.99, -3.31, 11.52], [-4.49, -5.46, 12.4], [-4.49, -1.16, 12.4], [-4.49, -9.93, 12.4], [-0.0, 0.0, 13.27], [-2.99, -6.62, 13.27], [-4.49, -7.77, 14.15], [-4.49, -12.09, 14.14], [-4.48, -3.31, 14.17], [-5.99, -5.45, 14.97], [-5.98, -1.17, 14.96], [-5.99, -9.93, 14.95], [-1.49, -0.04, 15.86], [-4.49, -6.55, 15.87], [-3.01, -7.74, 16.74], [-3.0, -12.12, 16.73], [-2.92, -3.32, 16.79], [-4.49, -5.41, 17.62], [-4.48, -1.19, 17.58], [-4.53, -9.91, 17.39], [-2.99, -0.05, 18.41], [-6.01, -6.49, 18.4], [-4.56, -7.52, 19.32], [-4.49, -12.45, 19.51], [-5.95, -9.91, 19.78], [-8.97, -3.31, 6.57], [-1.5, -5.44, 7.42], [-1.49, -1.19, 7.42], [-8.98, -13.23, 8.03], [-8.98, -6.64, 8.04], [-10.47, -7.73, 8.95], [-10.47, -12.14, 8.95], [-1.5, -3.31, 9.06], [-2.99, -5.48, 9.86], [-2.99, -1.14, 9.86], [-2.99, -9.93, 9.65], [-10.47, -13.21, 10.7], [-10.48, -6.66, 10.7], [-8.98, -7.79, 11.56], [-8.98, -12.08, 11.56], [-8.98, -3.31, 11.52], [-1.5, -5.46, 12.4], [-1.5, -1.16, 12.4], [-10.48, -9.93, 12.4], [-5.99, 0.0, 13.27], [-8.98, -6.62, 13.27], [-10.48, -7.77, 14.15], [-10.48, -12.09, 14.13], [-1.49, -3.31, 14.18], [-2.99, -5.46, 14.99], [-2.98, -1.16, 14.98], [-2.99, -9.93, 14.98], [-7.49, -0.04, 15.84], [-1.5, -6.6, 15.87], [-8.99, -7.79, 16.74], [-8.97, -12.11, 16.64], [-9.02, -3.32, 16.83], [-1.49, -5.52, 17.62], [-1.49, -1.14, 17.61], [-10.52, -9.93, 17.49], [-8.96, -0.08, 18.45], [-3.01, -6.55, 18.46], [-10.5, -7.59, 19.45], [-10.41, -12.25, 19.2], [-3.12, -10.05, 19.65], [-9.1, -8.8, 31.72], [-6.04, -5.47, 31.7], [-2.31, -7.8, 31.83], [-8.22, -6.42, 31.18], [-5.54, -7.24, 30.28], [-9.9, -9.16, 29.58], [-7.66, -8.16, 29.35], [-3.1, -8.15, 29.32], [-5.46, -7.2, 27.83], [-9.91, -7.2, 27.77], [-7.7, -6.22, 27.66], [-3.11, -8.15, 26.95], [-9.44, -8.99, 26.19], [-6.37, -7.58, 25.48], [-2.68, -9.9, 25.39], [-8.59, -6.6, 25.29], [-9.42, -9.1, 23.9], [-6.38, -5.63, 23.64], [-2.68, -7.95, 23.74], [-8.61, -6.45, 22.89], [-5.98, -7.38, 21.8], [-10.45, -9.42, 21.71], [-8.32, -8.31, 21.51], [-3.58, -8.36, 21.57], [-7.6, -12.12, 31.72], [-4.54, -8.78, 31.7], [-9.79, -11.11, 31.83], [-6.72, -9.73, 31.18], [-4.05, -10.55, 30.28], [-8.4, -12.47, 29.58], [-6.16, -11.47, 29.35], [-10.58, -11.46, 29.32], [-3.96, -10.51, 27.83], [-8.42, -10.52, 27.77], [-6.21, -9.53, 27.66], [-10.59, -11.46, 26.95], [-7.95, -12.3, 26.19], [-4.86, -10.93, 25.51], [-7.12, -0.02, 25.38], [-7.08, -9.99, 25.36], [-7.98, -12.38, 23.77], [-5.03, -8.92, 23.8], [-10.2, -11.39, 23.68], [-7.14, -9.9, 22.93], [-4.42, -10.79, 22.23], [-8.87, -12.81, 21.44], [-6.5, -11.77, 21.55], [-11.23, -11.76, 21.55], [-3.11, -2.18, 31.72], [-3.04, -12.09, 31.7], [-5.3, -1.18, 31.83], [-5.23, -13.04, 31.18], [-8.54, -0.61, 30.28], [-3.91, -2.54, 29.58], [-1.67, -1.54, 29.35], [-6.1, -1.52, 29.32], [-8.45, -0.58, 27.83], [-3.93, -0.58, 27.77], [-4.71, -12.84, 27.66], [-6.1, -1.53, 26.95], [-3.46, -2.37, 26.19], [-0.34, -1.05, 25.49], [-5.64, -3.3, 25.32], [-2.62, -0.05, 25.38], [-3.38, -2.39, 23.81], [-3.48, -12.33, 23.95], [-5.62, -1.49, 23.42], [-2.51, -0.17, 22.93], [-8.78, -0.91, 21.72], [-4.19, -2.73, 20.41], [-2.08, -1.71, 21.22], [-6.39, -2.01, 21.22], [-1.61, -5.49, 31.72], [-7.53, -2.15, 31.7], [-3.8, -4.49, 31.83], [-0.74, -3.11, 31.18], [-7.04, -3.93, 30.28], [-2.42, -5.85, 29.58], [-9.15, -4.85, 29.35], [-4.6, -4.83, 29.32], [-6.96, -3.89, 27.83], [-2.43, -3.89, 27.77], [-9.2, -2.91, 27.66], [-4.6, -4.84, 26.95], [-1.96, -5.68, 26.19], [-7.82, -4.29, 25.45], [-4.16, -6.59, 25.35], [-1.06, -3.34, 25.28], [-1.97, -5.66, 23.79], [-7.93, -2.32, 23.66], [-4.18, -4.63, 23.4], [-1.12, -3.26, 22.75], [-7.46, -4.13, 21.86], [-2.92, -5.96, 21.33], [-9.63, -5.1, 21.28], [-5.06, -4.8, 21.15]], "relaxed_positions_A": [[-5.98, -3.31, 6.57], [-7.48, -5.44, 7.42], [-7.48, -1.19, 7.42], [-5.98, -13.23, 8.03], [-5.98, -6.64, 8.04], [-7.48, -7.73, 8.95], [-7.48, -12.14, 8.95], [-7.48, -3.31, 9.06], [-8.98, -5.48, 9.86], [-8.98, -1.14, 9.86], [-8.97, -9.93, 9.65], [-7.48, -13.21, 10.7], [-7.48, -6.66, 10.7], [-5.99, -7.79, 11.56], [-5.99, -12.08, 11.56], [-5.98, -3.31, 11.52], [-7.48, -5.46, 12.4], [-7.48, -1.16, 12.4], [-7.48, -9.93, 12.4], [-2.99, 0.0, 13.27], [-5.99, -6.62, 13.27], [-7.48, -7.77, 14.14], [-7.48, -12.09, 14.14], [-7.49, -3.31, 14.16], [-8.99, -5.48, 14.99], [-8.98, -1.15, 14.98], [-8.97, -9.93, 14.96], [-4.48, -0.03, 15.85], [-7.5, -6.61, 15.87], [-5.99, -7.73, 16.69], [-5.97, -12.1, 16.73], [-6.0, -3.31, 16.7], [-7.51, -5.43, 17.55], [-7.48, -1.18, 17.54], [-7.43, -9.92, 17.48], [-5.97, -0.13, 18.36], [-8.98, -6.55, 18.45], [-7.44, -7.57, 19.29], [-7.5, -12.24, 19.18], [-8.88, -9.98, 19.65], [-2.99, -3.31, 6.57], [-4.49, -5.44, 7.42], [-4.48, -1.19, 7.42], [-2.99, -13.23, 8.03], [-2.99, -6.64, 8.04], [-4.49, -7.73, 8.95], [-4.49, -12.14, 8.95], [-4.49, -3.31, 9.06], [-5.99, -5.48, 9.86], [-5.98, -1.14, 9.86], [-5.98, -9.93, 9.65], [-4.49, -13.21, 10.7], [-4.49, -6.66, 10.7], [-2.99, -7.79, 11.56], [-2.99, -12.08, 11.56], [-2.99, -3.31, 11.52], [-4.49, -5.46, 12.4], [-4.49, -1.16, 12.4], [-4.49, -9.93, 12.4], [0.0, 0.0, 13.27], [-2.99, -6.62, 13.27], [-4.49, -7.77, 14.15], [-4.49, -12.09, 14.15], [-4.48, -3.31, 14.16], [-5.99, -5.46, 14.98], [-5.98, -1.16, 14.97], [-5.98, -9.93, 14.93], [-1.49, -0.03, 15.89], [-4.49, -6.59, 15.87], [-3.01, -7.76, 16.77], [-3.0, -12.1, 16.75], [-2.97, -3.32, 16.71], [-4.49, -5.42, 17.58], [-4.48, -1.2, 17.55], [-4.57, -9.94, 17.51], [-2.99, -0.08, 18.41], [-6.02, -6.46, 18.41], [-4.57, -7.5, 19.35], [-4.49, -12.41, 19.47], [-6.0, -9.89, 19.84], [-8.97, -3.31, 6.57], [-1.5, -5.44, 7.42], [-1.49, -1.19, 7.42], [-8.98, -13.23, 8.03], [-8.98, -6.64, 8.04], [-10.47, -7.73, 8.95], [-10.47, -12.14, 8.95], [-1.5, -3.31, 9.06], [-2.99, -5.48, 9.86], [-2.99, -1.14, 9.86], [-2.99, -9.93, 9.65], [-10.47, -13.21, 10.7], [-10.48, -6.66, 10.7], [-8.98, -7.79, 11.56], [-8.98, -12.08, 11.56], [-8.98, -3.31, 11.52], [-1.5, -5.46, 12.4], [-1.5, -1.16, 12.4], [-10.48, -9.93, 12.4], [-5.99, 0.0, 13.27], [-8.98, -6.62, 13.27], [-10.48, -7.78, 14.15], [-10.48, -12.09, 14.14], [-1.49, -3.31, 14.15], [-2.99, -5.48, 14.99], [-2.98, -1.15, 14.98], [-2.99, -9.93, 14.98], [-7.49, -0.02, 15.86], [-1.51, -6.62, 15.9], [-8.99, -7.78, 16.76], [-8.98, -12.1, 16.66], [-9.0, -3.31, 16.71], [-1.5, -5.47, 17.62], [-1.49, -1.18, 17.61], [-10.48, -9.91, 17.53], [-8.95, -0.13, 18.46], [-3.01, -6.51, 18.46], [-10.5, -7.55, 19.46], [-10.4, -12.22, 19.21], [-3.08, -10.04, 19.66], [-9.07, -8.77, 31.81], [-6.01, -5.44, 31.78], [-2.28, -7.77, 31.91], [-8.19, -6.39, 31.26], [-5.51, -7.21, 30.36], [-9.87, -9.13, 29.67], [-7.63, -8.13, 29.43], [-3.07, -8.12, 29.4], [-5.43, -7.17, 27.91], [-9.88, -7.17, 27.86], [-7.68, -6.19, 27.74], [-3.08, -8.12, 27.03], [-9.41, -8.96, 26.27], [-6.35, -7.57, 25.58], [-2.66, -9.9, 25.47], [-8.58, -6.57, 25.39], [-9.46, -9.0, 23.97], [-6.38, -5.66, 23.77], [-2.71, -7.91, 23.75], [-8.6, -6.51, 23.0], [-5.96, -7.37, 21.84], [-10.41, -9.44, 21.76], [-8.29, -8.33, 21.57], [-3.56, -8.42, 21.57], [-7.57, -12.09, 31.81], [-4.51, -8.75, 31.78], [-9.76, -11.08, 31.91], [-6.69, -9.7, 31.26], [-4.02, -10.52, 30.36], [-8.37, -12.44, 29.67], [-6.13, -11.44, 29.43], [-10.56, -11.43, 29.4], [-3.93, -10.48, 27.91], [-8.39, -10.49, 27.86], [-6.18, -9.5, 27.74], [-10.56, -11.43, 27.03], [-7.92, -12.27, 26.27], [-4.86, -10.89, 25.6], [-7.11, 0.0, 25.45], [-7.09, -9.93, 25.41], [-7.99, -12.29, 23.85], [-5.0, -8.87, 23.87], [-10.19, -11.33, 23.73], [-7.11, -9.9, 22.98], [-4.42, -10.74, 22.3], [-8.83, -12.83, 21.47], [-6.47, -11.75, 21.56], [-11.22, -11.77, 21.58], [-3.08, -2.15, 31.81], [-3.02, -12.06, 31.78], [-5.27, -1.15, 31.91], [-5.2, -13.01, 31.26], [-8.51, -0.58, 30.36], [-3.88, -2.51, 29.67], [-1.64, -1.51, 29.43], [-6.07, -1.49, 29.4], [-8.42, -0.55, 27.91], [-3.9, -0.55, 27.86], [-4.68, -12.81, 27.74], [-6.07, -1.49, 27.03], [-3.43, -2.34, 26.27], [-0.34, -1.0, 25.6], [-5.64, -3.29, 25.42], [-2.62, 0.0, 25.44], [-3.44, -2.37, 23.9], [-3.45, -12.28, 24.0], [-5.65, -1.4, 23.63], [-2.56, -0.1, 23.04], [-9.0, -0.75, 22.1], [-4.11, -2.76, 20.83], [-2.09, -1.68, 21.38], [-6.23, -2.03, 21.44], [-1.58, -5.46, 31.81], [-7.5, -2.12, 31.78], [-3.77, -4.46, 31.91], [-0.71, -3.08, 31.26], [-7.01, -3.9, 30.36], [-2.39, -5.82, 29.67], [-9.12, -4.82, 29.43], [-4.57, -4.8, 29.4], [-6.93, -3.86, 27.91], [-2.4, -3.86, 27.86], [-9.17, -2.88, 27.74], [-4.58, -4.81, 27.03], [-1.93, -5.65, 26.27], [-7.82, -4.27, 25.55], [-4.14, -6.6, 25.45], [-1.06, -3.29, 25.35], [-2.0, -5.62, 23.89], [-7.94, -2.29, 23.71], [-4.19, -4.64, 23.54], [-1.12, -3.32, 22.82], [-7.43, -4.16, 22.01], [-2.88, -5.99, 21.36], [-9.57, -5.15, 21.4], [-5.03, -4.88, 21.3]], "largest_force_eV_per_A": 0.049}, "run_times": ["structure search with the learned potential PET-MAD and D3 (216 atoms): 434 s on 16 vCPUs (AMD EPYC).", "r²SCAN+rVV10 relaxation of a slab in our DFT code, 3 runs (96 to 216 atoms): 156 to 1,262 s each on 16 vCPUs (Intel Xeon).", "r²SCAN+rVV10 single point of a slab in our DFT code (216 atoms): 581 s on 60 vCPUs (Intel Xeon).", "r²SCAN+rVV10 single point of a slab in our DFT code, 2 runs (96 to 120 atoms): 184 to 464 s each on 16 vCPUs (Intel Xeon)."]}